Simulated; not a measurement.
{"formula": "CmCr2B6", "space_group": "Immm", "property": "optical response and colour of a metal", "method": {"name": "r²SCAN", "program": "dft", "known_error": "In our tests on 21 metals, its reflectance near 633 nm missed the measured one by 4 percentage points in the median, but by 19 to 28 in copper, TiN and AuAl₂, and in an earlier test by 38 in VN."}, "notes": ["The spectrum is that of independent particles, without local fields or spin–orbit coupling. The free electrons' damping isn't calculated, but taken as 0.1 eV. The transitions between bands are smeared by 0.1 eV, and their lifetimes, which would smooth peaks and dips, are left out.", "A reflectance is a flat surface's at normal incidence, and the colour is that of its mirror reflection in daylight. They and ε are means over polarisations. The film is free-standing and has that mean ε, and the sunlight is AM1.5G. The sphere is far smaller than the wavelength, and a value for a range is a mean over photon energy.", "These are the figures of the magnetic order that is given, and can change much with that order. The plasma energy and colour can be far off if the moments are false. Correlation, which makes the electrons of a narrow f band heavier, is left out, so the real plasma energies are probably lower. r²SCAN misplaces the f levels of Cm, so the transitions from or to them are unreliable.", "The lowest plasmon is taken as the first energy at which ε₁ rises through zero with an ε₂ under 2, or under 5 if that zero is sharp. The strongest peak of energy loss can lie far higher. Over 8 eV ε₁ often grazes zero, so the plasmon can be many eV wide, and another zero could have counted. Its energy hasn't been tested against measurement.", "The remaining notes are on the crystal's structure and ground state.", "Nearly all the compounds of Cm from which the hull is built are copies of like elements' compounds, so a missing competing phase is likelier than usual.", "r²SCAN can give a metal moments that are too large, or that the real one lacks, and can choose the wrong order."], "structure": {"cell": {"a": 3.061, "b": 6.519, "c": 8.288}, "sites": [["Cm", "2a", 0, 0, 0], ["Cr", "4j", 0.5, 0, 0.3445], ["B", "4h", 0, 0.1409, 0.5], ["B", "8l", 0, 0.2373, 0.3033]], "relaxed_in": "r²SCAN", "starting_structure": "a calculated one, made by putting other elements into a structure from the Materials Project or the Crystallography Open Database, with its cell estimated from like compounds, by learned potentials and a fit to DFT's volumes"}, "values": {"unscreened_plasma_energy_of_free_electrons_eV": 3.84, "least_unscreened_plasma_energy_over_polarisations_eV": 3.67, "polarisation_of_plasmon_and_onset": "none, as they are those of the mean ε", "lowest_plasmon_eV": 20.15, "interband_onset_eV": null, "reflectance_percent": {"450 nm": 45, "550 nm": 47, "633 nm": 50, "650 nm": 51}, "permittivity_at_633_nm": {"ε1": 0.55, "ε2": 17}, "interband_ε2": {"0.5 eV": 53, "0.75 eV": 39, "1 eV": 35, "1.25 eV": 27, "1.5 eV": 24, "2 eV": 16, "3 eV": 14, "5 eV": 9.9}, "colour_CIELAB": {"L*": 74, "a*": 1, "b*": 2, "C*": 2}, "sunlight_absorbed_by_an_opaque_piece_percent": 45, "daylight_through_a_10_nm_film_percent": 28, "width_of_hyperbolic_range_eV": 0.0, "absorption_of_a_small_sphere_in_water_um2_per_um3": {"400 to 700 nm": 15, "700 to 1350 nm": 5.8}, "mean_interband_ε2_from_800_to_2500_nm": 35}, "ground_state": {"method": "r²SCAN", "program": "dft", "energy_above_hull_meV_per_atom": 0, "magnetic_order": "ferrimagnetic"}, "notes_on_the_results": {"notes": ["The free electrons' plasma energy is 3.84 eV (4.0 along a, 3.7 along b and 3.9 along c). The mean ε₁ first rises through zero at 1.83 eV, but with an ε₂ of 18 that is too damped to count as a plasmon. The lowest zero that is sharp, or has little loss, is the plasmon at 20.15 eV.", "The mean ε₂ of the transitions between bands is already over 1 at 0.3 eV, the lowest energy that is looked at, so no onset is given. A clear window, in which it stays under 1 just above the plasmon, is looked for only where the plasmon lies under 5 eV.", "At 633 nm, by axis, ε is 3.7 + 14i along a, −1.2 + 19i along b and −0.79 + 18i along c. Depending on the polarisation, it reflects 44% along a, 54% along b and 53% along c, a contrast of 11 points by the unrounded values.", "The absorption of a small sphere of it in water has no strong, clear peak between 0.5 and 5 eV, but rises to 42 μm² per μm³ by 5 eV. The sphere's plasmon needs ε₁ near −3.5 and a small ε₂.", "From 0.56 eV to 2.07 eV, ε₁ is negative for one polarisation and positive for another, and that is the widest of several such stretches. But to count as hyperbolic it has to be larger in size than ε₂ in both, and no such range is 0.05 eV wide. Within that stretch it comes nearest at 0.80 eV, where ε is −15 + 36i along a, 12 + 45i along b and −14 + 43i along c."]}, "run_times": {"this_property": ["r²SCAN single point with independent-particle optics (9 atoms, 1,152 k-points, 52 empty bands, k·p interpolation between the k-points, spin-polarised): 3.4 min on 16 vCPUs (Intel Xeon)."]}}